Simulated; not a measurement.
{"formula": "MgB2", "space_group": "P6/mmm", "property": "core-level binding energy in X-ray photoemission", "of": {"line": "B 1s"}, "method": {"name": "HSE06 without the valence electrons' spin–orbit coupling, with a core electron lifted to the Fermi level on one atom in a supercell of 81 atoms, and the valence electrons relaxed (ΔSCF)", "program": "dft", "known_error": "In our tests without moments, this calculation in HSE06 missed 25 measured lines of B to Ti by 0.45 eV on average, mostly on the low side."}, "notes": ["The energies are the calculation's own, with no measured line to set their scale. In the supercell, the DFT code's search for a lower state of the electrons was off. Satellites, vibrations and surfaces are left out."], "values": {"binding_energy_from_the_fermi_level_eV": 186.18, "counted_from": "the Fermi level"}, "structure": {"cell": {"a": 3.068, "c": 3.514}, "sites": [["Mg", "1a", 0, 0, 0], ["B", "2d", "1/3", "2/3", 0.5]], "relaxed_in": "r²SCAN", "starting_structure": "a measured one from the Crystallography Open Database"}, "measured": ["The measured binding energy of the core level of its B atoms is 186.55 eV, for the 1s line, counted from the Fermi level, at room temperature, by x-ray photoemission, on a film (Vasquez et al., arXiv:cond-mat/0103215, 2001)."], "ground_state": {"method": "r²SCAN", "program": "dft", "energy_above_hull_meV_per_atom": 0, "magnetic_order": "none"}, "notes_on_the_results": {"notes": ["The same calculation in plain r²SCAN gives 186.63 eV. Part of that difference is the core's own, and alike in all of the element's crystals."]}, "run_times": {"this_property": ["HSE06 single point (3 atoms, 1,296 k-points): 15 s on 16 vCPUs (AMD EPYC).", "HSE06 ΔSCF core-level binding energy from a ground state and a spin-polarised core-hole run (81 atoms, 48 k-points): 14 min on 32 vCPUs (AMD EPYC).", "r²SCAN single point (3 atoms, 1,296 k-points): 3 s on 4 vCPUs (AMD EPYC).", "r²SCAN ΔSCF core-level binding energy from a ground state and a spin-polarised core-hole run (81 atoms, 48 k-points): 78 s on 16 vCPUs (AMD EPYC).", "Together these used 8.0 vCPU-hours."]}}